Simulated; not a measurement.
{"formula": "TaRh9Sn2", "space_group": "P4/mmm", "property": "optical response and colour of a metal", "method": {"name": "r²SCAN", "program": "dft", "known_error": "In our tests on 21 metals, its reflectance near 633 nm missed the measured one by 4 percentage points in the median, but by 19 to 28 in copper, TiN and AuAl₂, and in an earlier test by 38 in VN."}, "notes": ["The spectrum is that of independent particles, without local fields or spin–orbit coupling. The free electrons' damping isn't calculated, but taken as 0.1 eV. The transitions between bands are smeared by 0.1 eV, and their lifetimes, which would smooth peaks and dips, are left out.", "A reflectance is a flat surface's at normal incidence, and the colour is that of its mirror reflection in daylight. They and ε are means over polarisations. The film is free-standing and has that mean ε, and the sunlight is AM1.5G. The sphere is far smaller than the wavelength, and a value for a range is a mean over photon energy.", "The lowest plasmon is taken as the first energy at which ε₁ rises through zero with an ε₂ under 2, or under 5 if that zero is sharp. The strongest peak of energy loss can lie far higher. Over 8 eV ε₁ often grazes zero, so the plasmon can be many eV wide, and another zero could have counted. Its energy hasn't been tested against measurement."], "values": {"unscreened_plasma_energy_of_free_electrons_eV": 4.23, "least_unscreened_plasma_energy_over_polarisations_eV": 3.28, "polarisation_of_plasmon_and_onset": "across c", "lowest_plasmon_eV": 23.37, "interband_onset_eV": null, "reflectance_percent": {"450 nm": 62, "550 nm": 62, "633 nm": 61, "650 nm": 61}, "permittivity_at_633_nm": {"ε1": 1.5, "ε2": 33}, "interband_ε2": {"0.5 eV": 76, "0.75 eV": 57, "1 eV": 49, "1.25 eV": 42, "1.5 eV": 40, "2 eV": 33, "3 eV": 21, "5 eV": 8.0}, "colour_CIELAB": {"L*": 83, "a*": 0, "b*": 0, "C*": 0}, "sunlight_absorbed_by_an_opaque_piece_percent": 36, "daylight_through_a_10_nm_film_percent": 13, "width_of_hyperbolic_range_eV": 0.0, "absorption_of_a_small_sphere_in_water_um2_per_um3": {"400 to 700 nm": 9.7, "700 to 1350 nm": 3.5}, "mean_interband_ε2_from_800_to_2500_nm": 51}, "structure": {"cell": {"a": 3.905, "c": 11.715}, "sites": [["Ta", "1a", 0, 0, 0], ["Rh", "1c", 0.5, 0.5, 0], ["Rh", "2e", 0, 0.5, 0.5], ["Rh", "2h", 0.5, 0.5, 0.3298], ["Rh", "4i", 0, 0.5, 0.1602], ["Sn", "2g", 0, 0, 0.3339]], "relaxed_in": "r²SCAN", "starting_structure": "a guess, made by putting other elements into another crystal's structure, and relaxing or resizing it with learned potentials"}, "ground_state": {"method": "r²SCAN", "program": "dft", "energy_above_hull_meV_per_atom": 14, "magnetic_order": "none"}, "notes_on_the_results": {"notes": ["The free electrons' plasma energy is 4.23 eV (4.6 across c and 3.3 along c). The plasmon is given for light polarised across c, where the crystal conducts best. That polarisation's ε₁ first rises through zero at 0.89 eV, but with an ε₂ of 47 that is too damped to count as a plasmon. The lowest zero that is sharp, or has little loss, is the plasmon at 23.37 eV.", "For light polarised across c, the ε₂ of the transitions between bands is already over 1 at 0.3 eV, the lowest energy that is looked at, so no onset is given. A clear window, in which it stays under 1 just above the plasmon, is looked for only where the plasmon lies under 5 eV.", "At 633 nm, by axis, ε is 2.4 + 35i across c and −0.32 + 29i along c.", "The absorption of a small sphere of it in water has no strong, clear peak between 0.5 and 5 eV, but rises to 66 μm² per μm³ by 5 eV. The sphere's plasmon needs ε₁ near −3.5 and a small ε₂.", "From 0.89 eV to 1.25 eV, ε₁ is negative for one polarisation and positive for another, and that is the widest of several such stretches. But to count as hyperbolic it has to be larger in size than ε₂ in both, and no such range is 0.05 eV wide. Within that stretch it comes nearest at 1.04 eV, where ε is 4.2 + 47i across c and −8.3 + 56i along c."]}, "run_times": {"this_property": ["r²SCAN single point with independent-particle optics (12 atoms, 324 k-points, 162-point k-mesh for the optics, 205 bands, k·p interpolation between the k-points): 3.0 min on 4 vCPUs (AMD EPYC)."]}}